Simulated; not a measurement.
{"formula": "CePt5", "space_group": "P6/mmm", "property": "a calculation that gave no result", "of": {"calculation": "magnetocrystalline anisotropy", "settings": {"functional": "r2SCAN", "self-consistent": false}}, "method": {"name": "magnetocrystalline anisotropy, for the crystal as relaxed in r²SCAN", "program": "dft"}, "notes": ["The remaining notes are on the crystal's structure and ground state.", "r²SCAN leaves the 4f electron of trivalent Ce at the Fermi level, which can make an insulator a metal. A partly filled 4f shell has several states in r²SCAN, and a calculation can end in one that is up to 0.1 eV per atom above the lowest.", "r²SCAN can give a metal moments that are too large, or that the real one lacks, and can choose the wrong order."], "caution": "The crystal's structure or ground state is in some doubt; see the notes after the results.", "structure": {"cell": {"a": 5.383, "c": 4.409}, "sites": [["Ce", "1a", 0, 0, 0], ["Pt", "2c", "1/3", "2/3", 0], ["Pt", "3g", 0.5, 0, 0.5]], "relaxed_in": "r²SCAN", "starting_structure": "a measured one from the Crystallography Open Database"}, "ground_state": {"method": "r²SCAN", "program": "dft", "energy_above_hull_meV_per_atom": 0, "magnetic_order": "antiferromagnetic"}, "notes_on_the_results": {"notes": ["The anisotropy is not settled, since the spins' response to spin–orbit coupling could not be solved.", "The remaining notes are on the crystal's structure and ground state.", "Learned potentials relaxed some other structures of this formula and put them higher, and DFT didn't calculate them, so one may still be lower."]}, "run_times": {"this_calculation": ["r²SCAN single point with force-theorem magnetic anisotropy, stopped by an error (12 atoms, 216 k-points, spin-polarised): 2.8 min on 16 vCPUs (AMD EPYC)."]}}